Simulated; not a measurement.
{"formula": "La3Pt2Zn2Ge4", "space_group": "Immm", "property": "orbital make-up of the electronic states", "method": {"name": "r²SCAN, with Löwdin's projections of the states", "program": "our DFT code", "known_error": "In our tests on 61 crystals, our DFT code and VASP agreed within 0.05 eV on a centre and 1 point on a share nine times in ten, but another choice of orbitals often changes a share by 10 to 60% of itself, and typically moves a centre by 0.1 eV, or by 0.3 for an early metal's d and 0.7 for a metal's p."}, "notes": ["Our DFT code projects the states on free atoms' orbitals, made orthogonal by Löwdin's method, and our own script averages over energy, so counts and shares are approximate.", "A shell's centre is the mean energy of the middle 80% of its filled states, over all its element's atoms, and its marks are the means around their 10% and 90% points. Its count includes its share of the bonds, so a formally empty shell has one too.", "In our tests against measurement (in arXiv:1505.05245 and arXiv:2007.11150), r²SCAN put the d states of Zn and Cd 1.6 to 3.2 eV too high.", "Energies are from the Fermi level, and states are counted down to −12 eV, or −17 for La 5d, Zn 3d, Ge 4s and Ge 4p. A shell may have gaps between its marks, so its centre is a mean and needn't be a level. Weight in a distant band can pull a mark far out, and the centre too.", "Densities of states are of both spins, and are converged to about 5%, except beside narrow peaks and in dips. Those at the Fermi level are averaged over about 0.1 eV, so beside a steep edge they take in its tail.", "The rest of the states lies in shells that aren't named, such as most elements' outer s, or in no orbital, as between the atoms. Most metals' empty p shells aren't projected on, so their neighbours' counts and shares take in part of that weight.", "The d shell of La is wide enough to take in part of the neighbours' states, so its weight in the filled states and at the Fermi level can be too high.", "The f shell of La is empty in the free atom, so its count is mixed in from other states, and its weight in the filled states and at the Fermi level depends much on the projection.", "These states are calculated without spin–orbit coupling, which would split Pt 5d."], "values": {"filled_shells": {"La 5d": {"electrons_per_atom": 2.1, "centre_eV": -2.71, "lower_mark_eV": -7.8, "upper_mark_eV": -0.3}, "La 4f": {"electrons_per_atom": 0.2, "centre_eV": -1.77, "lower_mark_eV": -4.9, "upper_mark_eV": -0.2}, "Pt 5d": {"electrons_per_atom": 9.0, "centre_eV": -3.52, "lower_mark_eV": -4.9, "upper_mark_eV": -1.9}, "Zn 3d": {"electrons_per_atom": 9.9, "centre_eV": -7.69, "lower_mark_eV": -8.0, "upper_mark_eV": -7.4}, "Ge 4s": {"electrons_per_atom": 1.4, "centre_eV": -8.83, "lower_mark_eV": -10.2, "upper_mark_eV": -3.6}, "Ge 4p": {"electrons_per_atom": 3.2, "centre_eV": -2.88, "lower_mark_eV": -6.0, "upper_mark_eV": -0.6}}, "states_at_the_fermi_level_per_eV_per_atom": 0.38, "mean_states_per_eV_per_atom_in_ranges_from_the_fermi_level": {"−1.5 to 0 eV": 0.5, "−0.3 to 0 eV": 0.44, "0 to 0.3 eV": 0.28, "0 to 1.5 eV": 0.35}, "shares_at_the_fermi_level_percent": {"La 5d": 42, "Ge 4p": 29, "Pt 5d": 10, "La 4f": 5, "Ge 4s": 1, "the rest": 12}, "states_at_the_fermi_level_per_eV_per_atom_of_its_element": {"La 5d": 0.58, "La 4f": 0.071, "Pt 5d": 0.22, "Zn 3d": 0.007, "Ge 4s": 0.01, "Ge 4p": 0.3}}, "structure": {"cell": {"a": 4.222, "b": 4.342, "c": 25.732}, "sites": [["La", "2a", 0, 0, 0], ["La", "4j", 0.5, 0, 0.3555], ["Pt", "4j", 0.5, 0, 0.0953], ["Zn", "4i", 0, 0, 0.2499], ["Ge", "4i", 0, 0, 0.451], ["Ge", "4j", 0.5, 0, 0.1922]], "relaxed_in": "r²SCAN", "starting_structure": "a guess, made by putting other elements into another crystal's structure, and relaxing or resizing it with learned potentials"}, "ground_state": {"method": "r²SCAN", "program": "our DFT code", "energy_above_hull_meV_per_atom": 0, "magnetic_order": "none"}, "notes_on_the_results": {"notes": ["Within 1.5 eV of the Fermi level the density of states, per eV and atom and averaged over about 0.1 eV, is highest (0.67) at −0.70 eV. Within 1.5 eV of the Fermi level it is lowest (0.24) at +1.20 eV."]}, "run_times": {"this_property": ["Our DFT code, r²SCAN single point with density of states (11 atoms, 9×9×9 k-mesh, 16×16×16 k-mesh for the density of states): 83 s on 16 vCPUs (AMD EPYC)."]}}